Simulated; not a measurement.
{"formula": "Fe2Al3Si", "space_group": "Fd-3m", "property": "a calculation that gave no result", "of": {"calculation": "the phonons' Boltzmann equation", "settings": {"functional": "r2SCAN", "temperature": 300, "grain": 100}}, "method": {"name": "the phonons' Boltzmann equation, for the crystal as relaxed in r²SCAN", "program": "dft"}, "notes": ["The remaining notes are on the crystal's structure and ground state.", "r²SCAN puts the magnetic metals Cr, Fe and Co too low in energy beside many of their compounds, so one that has been made can seem unstable, most of all where that element is among its competing phases.", "r²SCAN can give a metal moments that are too large, or that the real one lacks, and can choose the wrong order."], "structure": {"origin_choice": 2, "cell": {"a": 10.727}, "sites": [["Fe", "32e", 0.2148, 0.2148, 0.2148], ["Al", "48f", 0.4232, 0.125, 0.125], ["Si", "16c", 0, 0, 0]], "relaxed_in": "r²SCAN", "starting_structure": "a calculated one from the Materials Project"}, "ground_state": {"method": "r²SCAN", "program": "dft", "energy_above_hull_meV_per_atom": 8, "magnetic_order": "antiferromagnetic"}, "notes_on_the_results": {"notes": ["The conductivity isn't settled, since in 2 of the first 2 pairs of displaced supercells the electrons settled with other magnetic moments than the crystal's at rest. The supercells have other k-points and another smearing than the ground state, which can change a metal's moments too."]}, "run_times": {"this_calculation": ["Drawing of randomly displaced supercells: 2 s on 4 vCPUs (AMD EPYC).", "r²SCAN single point, 4 runs (spin-polarised): from 2.5 min (72 atoms, 32 k-points) to 3.5 min (120 atoms, 16 k-points) on 16 vCPUs (AMD EPYC), summing to 12 min.", "Together these used 3.1 vCPU-hours."]}}